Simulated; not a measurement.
{"formula": "CsCr5S8", "space_group": "C2/m", "property": "lattice thermal conductivity", "of": {"temperature_K": 300}, "method": {"name": "the phonons' Boltzmann equation with three-phonon, four-phonon and isotope scattering but none by spins, and wave-like tunnelling between branches, on forces from r²SCAN", "program": "The DFT code, phono3py 4.13 and FourPhonon 1.3, with our own scripts for the force constants", "known_error": "In our test of r²SCAN near 300 K on 44 crystals that are bonded in three dimensions, it lay typically 13% above single crystals' measured values and 50% above polycrystals', and one in ten was off by a factor of 2. None of those was a metal or a magnet, or held hydrogen."}, "notes": ["The conductivity is a mean over directions, for the perfect lattice as it is at 0 K, whether or not that survives to this temperature.", "The force constants were fitted to the forces in 50 randomly displaced supercells, with Born charges found by perturbation theory with PBEsol+U, on the crystal as relaxed in that, with a U of 2.8 eV on Cr.", "The forces are those of the antiferromagnetic state that was calculated, at 0 K. Heat that the spins carry is left out, and so is their scattering of phonons. That scattering would lower the lattice's part, above all where the spins are disordered. In our test at 300 K, MnF₂, MnO and MnTe, and NiO and Fe₂O₃ with a U, came out at 0.7 to 1.4 times their measured conductivities, but Cr₂O₃ at 3.4 times.", "The strongest bonds set the cubic forces' share, which says little of a loosely held atom.", "The carriers' medians are weighted by the heat that each mode carries, and that of the free path needn't be the product of the other two. These medians follow whichever modes still carry the heat, so more scattering can raise them.", "The carriers' speed along a direction is only its part that way, and the figures that name no direction are of the mean.", "Branches are counted from the lowest at each wavevector.", "The phonons' mesh has 630 wavevectors, and a listed mode's share of the heat is that of all its equivalent wavevectors together. The modes nearest Γ also stand for the longer waves that the mesh misses, so their shares, and those of the lowest frequencies, depend on the mesh.", "Tunnelling between branches is in the conductivity, and is left out of the shares of the heat and of the medians.", "An element's sites are numbered in the order in which the structure lists them.", "The heat capacity and the diffusivity too are the vibrations' alone.", "Wavevectors q are in the reciprocal axes of the conventional cell.", "The remaining notes are on the crystal's structure and ground state.", "r²SCAN can choose the wrong magnetic order, or give one to a crystal that really has none."], "caution": "The crystal's structure or ground state is in some doubt; see the notes after the results.", "structure": {"cell": {"a": 18.07, "b": 3.516, "c": 8.819, "beta": 105.23}, "sites": [["Cs", "2a", 0, 0, 0], ["Cr", "2d", 0, 0.5, 0.5], ["Cr", "4i", 0.1617, 0, 0.4847], ["Cr", "4i", 0.2055, 0, 0.833], ["S", "4i", 0.0762, 0, 0.6494], ["S", "4i", 0.2597, 0, 0.3403], ["S", "4i", 0.3269, 0, 0.0164], ["S", "4i", 0.4106, 0, 0.6599]], "relaxed_in": "r²SCAN", "starting_structure": "a measured one from the Crystallography Open Database"}, "values": {"conductivity_W_per_m_K": 7.2, "conductivity_by_axis_W_per_m_K": {"a": 4.4, "b": 14, "c": 3.7}, "principal_conductivities_W_per_m_K": [3.6, 4.6, 14], "isotopically_pure_conductivity_W_per_m_K": 7.3, "conductivity_in_100_nm_grains_W_per_m_K": 5.0, "conductivity_by_axis_within_one_100_nm_grain_W_per_m_K": {"a": 2.6, "b": 10, "c": 2.0}, "frequency_below_which_heat_is_carried_in_100_nm_grains_cm-1": {"50%": 109, "90%": 202}, "percent_of_heat_by_the_lowest_three_branches_in_100_nm_grains": 28, "lattice_thermal_diffusivity_mm2_per_s": 3.8, "isochoric_heat_capacity_MJ_per_m3_K": 1.91, "heat_carriers": {"median_free_path_nm": 24, "median_speed_km_per_s": 2.5, "median_lifetime_ps": 10, "percent_of_heat_capacity_that_carries_half_the_heat": 2.9}, "heat_carriers_along_the_best_direction": {"median_speed_km_per_s": 2.2, "median_lifetime_ps": 7.1, "percent_of_heat_capacity_that_carries_half_the_heat": 3.8}, "heat_carriers_along_the_worst_direction": {"median_speed_km_per_s": 1.8, "median_lifetime_ps": 28, "percent_of_heat_capacity_that_carries_half_the_heat": 0.22}, "frequency_below_which_heat_is_carried_cm-1": {"50%": 82, "90%": 187}, "percent_of_heat_by_frequency_cm-1": {"0 to 25": 9, "25 to 50": 27, "50 to 75": 9, "75 to 100": 13, "100 to 125": 12, "125 to 150": 12, "150 to 175": 6, "175 to 200": 5, "200 to 225": 3, "over 225": 5}, "percent_of_heat_by_branch": {"1": 13, "2": 13, "3": 18, "4": 9, "5": 7, "6": 7, "7 to 42": 33}, "modes_that_carry_the_most_heat": [{"branch": 3, "at": "q = (0, 1/15, 0)", "equivalent_wavevectors": 2, "frequency_cm-1": 38, "speed_km_per_s": 5.6, "lifetime_ps": 60, "percent_of_heat": 2.6}, {"branch": 3, "at": "q = (0, 0, 1/7)", "equivalent_wavevectors": 2, "frequency_cm-1": 29, "speed_km_per_s": 5.3, "lifetime_ps": 78, "percent_of_heat": 2.4}, {"branch": 3, "at": "q = (1/3, 0, 0)", "equivalent_wavevectors": 2, "frequency_cm-1": 33, "speed_km_per_s": 4.9, "lifetime_ps": 51, "percent_of_heat": 1.6}, {"branch": 2, "at": "q = (0, 1/15, 1/7)", "equivalent_wavevectors": 4, "frequency_cm-1": 29, "speed_km_per_s": 3.3, "lifetime_ps": 65, "percent_of_heat": 1.5}, {"branch": 1, "at": "q = (1/3, 0, −1/7)", "equivalent_wavevectors": 2, "frequency_cm-1": 19, "speed_km_per_s": 2.8, "lifetime_ps": 140, "percent_of_heat": 1.4}, {"branch": 3, "at": "q = (0, 1/15, 1/7)", "equivalent_wavevectors": 4, "frequency_cm-1": 46, "speed_km_per_s": 4.8, "lifetime_ps": 24, "percent_of_heat": 1.2}, {"branch": 1, "at": "q = (0, 1/15, 1/7)", "equivalent_wavevectors": 4, "frequency_cm-1": 24, "speed_km_per_s": 2.9, "lifetime_ps": 66, "percent_of_heat": 1.2}, {"branch": 2, "at": "q = (1/3, 1/15, 0)", "equivalent_wavevectors": 4, "frequency_cm-1": 30, "speed_km_per_s": 3.2, "lifetime_ps": 49, "percent_of_heat": 1.1}], "heat_capacity_weighted_anharmonic_linewidth_percent_of_frequency": 0.74, "cubic_forces_at_classical_thermal_displacements_percent_of_harmonic": 16, "four_phonon_percent_of_heat_carrying_phonons_scattering": 7, "tunnelling_percent_of_conductivity": 2}, "ground_state": {"method": "r²SCAN", "program": "dft", "energy_above_hull_meV_per_atom": 0, "magnetic_order": "antiferromagnetic"}, "notes_on_the_results": {"notes": ["The direction of the lowest principal value lies 12° from c.", "The conductivity would be 10% higher without four-phonon scattering, and 1% lower in the relaxation-time approximation.", "Our own correction for the longest sound waves, which phono3py's mesh samples poorly, gives 10% of the conductivity.", "The grains' walls are taken to scatter every phonon. The conductivity in grains includes 0.16 W/(m K) of tunnelling, which was calculated again with the walls' scattering added to the modes' widths. The values by axis within one grain include tunnelling.", "By the fitted force constants, the lowest optical mode at Γ is 56 cm⁻¹, moving the atoms mostly along b, with 79% of its kinetic energy on Cs and 11% on Cr; and the lowest mode of the waves that double the cell, at q = (0, 0, 1/2), is 41 cm⁻¹, moving the atoms mostly along a, with 51% of its kinetic energy on S (20% on S4 and 14% on S2) and 49% on Cr (27% on Cr2 and 15% on Cr1). A mode can be low because its atoms are heavy, so these shares needn't show which atom is held most loosely.", "A separate calculation of its harmonic spectrum, by frozen waves, found no imaginary mode at its own wavevectors.", "The remaining notes are on the crystal's structure and ground state.", "Learned potentials relaxed some other structures of this formula and put them higher, and DFT didn't calculate them, so one may still be lower.", "Without a U, the gap in r²SCAN of a compound with moments on an open d shell can be several times too narrow."]}, "run_times": {"this_property": ["Drawing of randomly displaced supercells: 2 s on 4 vCPUs (Intel Xeon).", "r²SCAN single point, 54 runs (spin-polarised): from 25 s (84 atoms, 5 k-points) to 3.5 min (140 atoms, 12 k-points) on 16 vCPUs (AMD EPYC), summing to 74 min.", "PBEsol+U single point, 2 runs (28 atoms, spin-polarised): 13 s (40 k-points) and 18 s (96 k-points) on 16 vCPUs (AMD EPYC).", "PBEsol+U relaxation (28 atoms, 40 k-points, spin-polarised, 5 steps): 23 s on 16 vCPUs (AMD EPYC).", "PBEsol+U single point with band energies, 3 runs (28 atoms, 96 k-points, spin-polarised): from 26 s (bands at 15 k-points) to 36 s (bands at 27 k-points) on 16 vCPUs (AMD EPYC), summing to 97 s.", "PBEsol+U DFPT permittivity and Born charges with their ground state (28 atoms, 54 k-points, 144-point k-mesh for the density and further k-points of its own for the field's response, spin-polarised): 3.6 min on 32 vCPUs (AMD EPYC).", "phono3py and FourPhonon, phonon Boltzmann transport with three-phonon scattering and randomly sampled four-phonon processes, after a fit of force constants to given forces (14 atoms, 630 three-phonon q-points): 8.9 min on 16 vCPUs (AMD EPYC).", "Together these used 25 vCPU-hours."]}}